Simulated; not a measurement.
{"formula": "BaSeF", "space_group": "C2/m", "property": "relaxed structure and formation energy", "method": {"name": "r²SCAN+rVV10", "program": "dft"}, "notes": ["DFT took every step of the relaxation. No distortion of lower symmetry was looked for, except any that an order of spins or orbitals brings, so the crystal may be unstable against one.", "The hull is built from a list of measured and predicted phases of these elements, in the same method. Most of those were relaxed by a learned potential and then loosely by DFT, which in a few left the potential's cell as it was.", "The formation energy is relative to bcc Ba, trigonal Se and F₂ molecules.", "Our list of phases has no other structure of this formula, so none was compared.", "The gap in r²SCAN+rVV10 is typically 20 to 30% too narrow, by our tests."], "values": {"formation_energy_eV_per_atom": -2.947, "energy_above_hull_meV_per_atom": 0, "cohesive_energy_eV_per_atom": 4.89, "band_gap_eV": 2.15, "gap_is_direct": false, "least_direct_gap_eV": 2.19, "density_g_per_cm3": 5.4, "volume_Å3_per_atom": 24.11, "magnetic_order": "none", "dimensions_of_bonding": 3, "is_polar": false, "nearest_neighbours_Å": {"Se–Se": 2.37, "Ba–F": 2.66}, "neighbours": {"Ba": "4 F (2 at 2.66 and 2 at 2.67 Å) and 5 Se at 3.33 to 3.52 Å [1 more Se at 4.12 Å]", "Se": "1 Se at 2.37 Å and 5 Ba at 3.33 to 3.52 Å", "F": "4 Ba (2 at 2.66 and 2 at 2.67 Å)"}, "lowest_mixture_of_other_formulas": [{"formula": "BaF2", "space_group": "Fm-3m", "share_of_atoms": 0.5, "formation_energy_eV_per_atom": -4.222, "structure_is_from": "the Materials Project"}, {"formula": "BaSe3", "space_group": "P-42_1m", "share_of_atoms": 0.333, "formation_energy_eV_per_atom": -1.266, "structure_is_from": "the Materials Project"}, {"formula": "BaSe", "space_group": "Fm-3m", "share_of_atoms": 0.167, "formation_energy_eV_per_atom": -2.395, "structure_is_from": "the Materials Project"}], "energy_above_that_mixture_meV_per_atom": -15}, "structure": {"cell": {"a": 6.274, "b": 6.371, "c": 7.452, "beta": 103.78}, "sites": [["Ba", "4i", 0.2072, 0, 0.8008], ["Se", "4i", 0.348, 0, 0.3702], ["F", "4g", 0, 0.2379, 0]], "relaxed_in": "r²SCAN+rVV10", "before_relaxation": {"source": "a calculated one from the Alexandria database", "space_group": "P-1", "cell": {"a": 4.491, "b": 5.528, "c": 7.714, "alpha": 103.62, "beta": 94.28, "gamma": 103.37}, "sites": [["Ba", "2i", 0.1821, 0.3836, 0.2577], ["Se", "2i", 0.4484, 0.1022, 0.8831], ["F", "2i", 0.2416, 0.4134, 0.6021]]}}, "notes_on_the_results": {"notes": ["The crystal's relaxation began in space group P-1 with 6 atoms in the primitive cell, and ended within 0.03 Å of the higher symmetry of space group C2/m.", "Through its 5 Se and 4 F, Ba shares faces with 4 Ba, edges with 8 Ba, and corners with 4 Ba.", "The relaxed crystal is itself among the listed phases, one built by analogy with a form of BaSF.", "No moments survive from a start with parallel spins.", "The band gap is indirect, from a point near k = (0.51, 0.01, 0.16) to a point near k = (0.61, 0.01, −0.37). The least direct gap lies at a point near k = (0.63, 0, −0.37). Here k is in the reciprocal axes of the conventional cell."], "on_the_method": {"known_error": "On compounds with a large volume per atom in our tests, it missed measured formation enthalpies by 0.06 eV per atom and volumes by 1.7% on average. Its competing phases and elements may have used any of our builds. Put on one zero, their energies agreed within 0.13 meV per atom in nine of ten, but about one magnetic run in fifty ended in another state."}}, "run_times": {"relaxation_and_ground_state": ["The learned potential PET-MAD, first guess at the structure, which DFT may not use (6 atoms): 16 s on 4 vCPUs (AMD EPYC).", "r²SCAN+rVV10 single point, 2 runs (6 atoms, spin-polarised): 12 s (60 k-points) and 13 s (72 k-points) on 4 vCPUs (AMD EPYC).", "r²SCAN+rVV10 relaxation, 5 runs (6 atoms): from 7 s (72 k-points, 5 steps) to 10 s (280 k-points, 2 steps) on 16 vCPUs (AMD EPYC), summing to 43 s.", "r²SCAN+rVV10 relaxation, 2 runs (6 atoms): 6 s (50 k-points, 2 steps) and 19 s (40 k-points, 13 steps) on 4 vCPUs (AMD EPYC).", "r²SCAN+rVV10 single point with band energies (6 atoms, 72 k-points, bands at 251 k-points): 6 s on 16 vCPUs (AMD EPYC).", "r²SCAN+rVV10 single point with band energies, 2 runs (6 atoms, 72 k-points): 6 s (bands at 15 k-points) and 11 s (bands at 31 k-points) on 4 vCPUs (AMD EPYC).", "Together these used 19 vCPU-minutes."]}}